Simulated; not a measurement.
{"material": "amorphous SiO₂/largely crystalline HfO₂ with an oxide layer of 75% Zr and 25% Ta", "family": "dipole layers between amorphous silica and largely crystalline hafnia", "design": {"dopant": "Zr", "codopant": "Ta", "share": 25}, "added_cations_1e14_per_cm2": {"Ta": 1.81, "Zr": 5.44}, "method": "Learned potentials made this structure. NEP89 quenched the two films, and PET-MAD relaxed them, and then, with every mass set to 25 u, melted the middle of the stack at 5000 K, held it at 3200 K for 4.5 ps, cooled it to 1400 K in 9 ps and then to 100 K, and relaxed it. r²SCAN at 500 eV (PAW, Γ point, dipole correction) then relaxed it for up to 12 steps, towards 0.12 eV/Å. Atoms tagged 0 stayed where the potentials put them, and those tagged 2 moved as one body. The undoped stacks' and crystalline oxides' values were calculated beforehand in the DFT code, with the same PAW files. A threshold shift is the vacuum step of a blank, which is the same stack with a layer of HfO₂, less this stack's.", "check_against_measurements": "This method missed its check: for six elements, differences between mean shifts were 0.32 V off, where 0.25 was allowed and predicting no change gives 0.44. That supports a large change's direction, and not its size. The other quantities are unchecked. No measured shift was compared for Zr.", "limits": "There is no silicon channel, gate metal or fixed charge, and the layer was put at the interface by hand. The potentials have no explicit long-range electrostatics. PET-MAD's energies favour large dipoles more than r²SCAN's do, so it probably exaggerates differences between layers. The slab's free faces can set its gap. The melt's height is fixed by an assumed volume for each oxide, which the added thickness mostly repeats.", "note": "This is one small glass. Its step scatters from glass to glass by 0.6 to 1.2 V, depending on the layer, so only the mean of many is a prediction. A state's shares are as the DFT code divides it among the atoms, and another division would give other shares.", "zero_of_the_shifts": "The blank only adds HfO₂ to HfO₂, which should shift nothing, yet its vacuum step lies 0.26 ± 0.05 V from that of the stack with no layer, for an unknown cause. So the zero of these shifts is unsure by about that much, and those from the blank were mostly more negative than the measured ones. This layer's mean shift is negative from the blank and positive from the stack with no layer, so the calculation doesn't show which way it moves a threshold.", "threshold_shift_of_all_cells_V": {"mean": -0.126, "standard_error": 0.059, "cells": 127, "mean_from_the_stack_with_no_layer": 0.139}, "r2SCAN": {"vacuum_step_hafnia_less_silica_eV": -1.923, "slab_gap_eV": 4.212, "highest_filled_state_shares": {"Si": 0.03, "O": 0.95, "Hf": 0.0, "Zr": 0.01, "Ta": 0.0}, "lowest_empty_state_shares": {"Si": 0.0, "O": 0.39, "Hf": 0.57, "Zr": 0.03, "Ta": 0.01}, "threshold_shift_V": -0.169, "largest_force_left_eV_per_angstrom": 0.477, "dopants": {"Ta": {"effective_coordination_number": 4.89, "oxygen_bond_angstrom": 1.922, "share_of_its_oxygens_on_Si": 0.45, "share_of_its_oxygens_on_Hf": 0.55}, "Zr": {"effective_coordination_number": 5.04, "oxygen_bond_angstrom": 2.075, "share_of_its_oxygens_on_Si": 0.47, "share_of_its_oxygens_on_Hf": 0.66}}, "Si_O_Si_bridges": 37, "oxygens_on_one_Si": 22, "O_O_bonds": 0}, "structure_from_the_learned_potentials": {"cell_angstrom": [10.5, 10.5, 29.0], "elements": "Si O Si Si Si O O O O Si O O Si O O O O O Si O O Si O O Si Si O Si O Si O O O O Si O O Si O Si O O O Si Si O Si Si Si O Si O O O Si O O O O O O O O Si O O O O O Si O O O Hf Hf Hf Hf Hf Hf O Hf O Hf O O O O O Hf Hf O O O O Hf O O O Hf O O O O O Hf O O O O Hf Hf Hf Hf O O O O O O O O Hf O Hf O O O Hf O O O O Hf O O O O Hf O Hf O O Hf O O Zr O Zr Ta Zr O O Ta Zr O O Zr O O Zr O O O O O O O O O", "tags": "1111011000111011111000110010011000100100011110010011110001100100001101111212212111112121222112222111121212112122121122111121122111221122222212221111111111111111111111111", "positions_angstrom": [[8.258, 6.212, 13.539], [8.551, 4.608, 13.653], [6.312, 7.645, 11.657], [2.16, 7.007, 9.299], [8.864, 7.868, 6.24], [9.476, 4.237, 10.174], [0.772, 4.758, 12.051], [5.533, 2.681, 6.577], [7.373, 4.471, 5.937], [2.384, 2.802, 8.792], [0.619, 9.637, 11.744], [7.528, 2.195, 11.852], [4.795, 5.266, 11.638], [10.433, 10.126, 8.468], [3.73, 9.987, 10.23], [8.627, 1.371, 9.563], [9.242, 7.909, 10.308], [3.488, 1.89, 9.575], [8.003, 7.469, 9.331], [9.747, 3.645, 5.288], [7.304, 3.575, 8.381], [9.928, 2.061, 5.668], [4.893, 6.9, 11.77], [9.54, 7.258, 13.294], [4.35, 5.27, 8.697], [6.373, 3.944, 7.087], [2.302, 7.74, 10.71], [0.784, 9.171, 7.456], [3.167, 4.187, 8.578], [2.008, 5.429, 12.921], [2.355, 4.652, 14.375], [6.188, 0.344, 5.558], [8.029, 0.079, 7.404], [1.421, 7.861, 8.141], [0.564, 4.48, 10.438], [2.064, 2.247, 7.329], [4.922, 0.519, 7.911], [5.499, 9.815, 13.732], [10.311, 8.581, 6.319], [8.949, 4.845, 6.07], [3.718, 6.763, 8.776], [1.842, 7.003, 13.29], [9.113, 9.67, 13.738], [8.504, 4.561, 8.927], [4.556, 0.671, 9.488], [1.906, 10.106, 6.772], [2.13, 1.106, 6.196], [7.536, 1.048, 10.73], [5.07, 1.144, 6.411], [5.334, 5.141, 7.428], [1.182, 0.742, 14.802], [6.323, 8.842, 12.716], [5.996, 0.863, 10.236], [7.729, 5.892, 9.363], [7.746, 10.481, 5.798], [3.649, 1.097, 5.612], [9.071, 6.394, 5.564], [5.113, 4.91, 10.092], [5.748, 4.466, 12.639], [9.815, 1.931, 7.297], [0.899, 1.515, 5.197], [0.702, 3.552, 16.566], [9.45, 4.824, 7.627], [9.256, 0.728, 8.236], [8.181, 7.773, 7.724], [7.981, 8.925, 5.358], [3.247, 4.979, 11.981], [6.574, 0.566, 13.91], [8.751, 1.072, 5.081], [9.029, 8.704, 17.476], [6.683, 8.073, 10.12], [1.191, 3.092, 9.836], [7.414, 6.483, 14.94], [7.03, 9.196, 23.49], [1.823, 7.759, 18.174], [8.78, 6.612, 22.391], [5.278, 1.36, 22.389], [3.341, 0.017, 19.725], [5.278, 6.61, 22.392], [7.966, 2.484, 15.035], [7.048, 7.18, 19.457], [8.823, 6.572, 20.305], [5.159, 2.653, 17.77], [6.972, 2.412, 18.799], [1.777, 10.491, 23.86], [6.354, 9.042, 19.141], [0.033, 5.203, 21.912], [3.264, 3.556, 16.785], [0.029, 9.199, 23.491], [1.778, 6.61, 22.396], [0.025, 10.453, 21.907], [8.722, 1.124, 20.34], [8.991, 9.442, 18.943], [3.527, 10.448, 21.905], [0.029, 3.946, 23.493], [7.03, 2.473, 22.101], [1.776, 2.797, 23.916], [5.21, 0.876, 20.303], [9.589, 3.818, 15.335], [0.147, 1.22, 18.141], [8.098, 9.649, 16.509], [8.78, 8.048, 23.918], [2.152, 1.258, 16.047], [5.278, 10.489, 23.862], [6.99, 0.423, 19.49], [0.03, 7.729, 22.101], [10.176, 1.346, 15.079], [2.134, 7.301, 16.111], [8.777, 10.489, 23.866], [1.705, 2.372, 17.961], [8.78, 1.361, 22.39], [3.529, 9.196, 23.489], [10.461, 0.149, 19.744], [1.778, 8.05, 23.919], [3.617, 9.077, 18.196], [7.04, 5.281, 18.718], [7.031, 10.446, 21.905], [3.528, 7.722, 22.104], [5.241, 6.512, 20.284], [0.555, 6.116, 17.975], [0.154, 5.714, 15.25], [7.343, 3.897, 20.041], [0.028, 2.481, 22.098], [8.332, 0.425, 14.988], [4.868, 3.751, 19.415], [7.03, 7.723, 22.102], [8.776, 5.239, 23.862], [1.848, 5.27, 16.486], [9.227, 3.842, 19.86], [1.792, 6.52, 20.248], [5.279, 2.797, 23.915], [3.525, 5.196, 21.909], [0.093, 5.278, 19.741], [1.493, 9.275, 19.502], [7.026, 5.197, 21.907], [3.528, 2.474, 22.102], [5.277, 5.238, 23.865], [3.527, 3.945, 23.492], [8.78, 2.797, 23.918], [1.776, 1.362, 22.387], [8.289, 7.28, 17.692], [5.279, 8.048, 23.916], [7.029, 3.945, 23.49], [1.778, 5.24, 23.872], [8.211, 10.186, 11.329], [2.676, 9.321, 11.753], [1.864, 1.657, 13.624], [6.685, 2.914, 13.486], [9.451, 8.946, 11.974], [3.082, 2.748, 14.812], [8.574, 4.628, 16.719], [7.436, 6.604, 12.194], [7.001, 5.713, 16.684], [5.37, 9.119, 17.187], [1.271, 9.661, 14.509], [5.849, 7.138, 17.402], [0.647, 7.739, 14.829], [5.302, 9.216, 15.225], [1.199, 5.717, 9.594], [3.575, 5.254, 19.736], [5.884, 4.225, 16.557], [1.731, 3.995, 19.282], [3.16, 6.138, 18.017], [3.501, 1.48, 18.352], [0.049, 8.544, 16.919], [1.774, 1.216, 20.256], [4.041, 9.996, 13.069], [5.89, 0.6, 17.59], [4.906, 2.483, 14.371]]}, "structure_after_r2SCAN": {"cell_angstrom": [10.5, 10.5, 29.0], "elements": "Si O Si Si Si O O O O Si O O Si O O O O O Si O O Si O O Si Si O Si O Si O O O O Si O O Si O Si O O O Si Si O Si Si Si O Si O O O Si O O O O O O O O Si O O O O O Si O O O Hf Hf Hf Hf Hf Hf O Hf O Hf O O O O O Hf Hf O O O O Hf O O O Hf O O O O O Hf O O O O Hf Hf Hf Hf O O O O O O O O Hf O Hf O O O Hf O O O O Hf O O O O Hf O Hf O O Hf O O Zr O Zr Ta Zr O O Ta Zr O O Zr O O Zr O O O O O O O O O", "tags": "1111011000111011111000110010011000100100011110010011110001100100001101111212212111112121222112222111121212112122121122111121122111221122222212221111111111111111111111111", "positions_angstrom": [[8.282, 6.16, 13.169], [8.468, 4.551, 13.41], [6.282, 7.499, 11.526], [2.166, 7.027, 9.295], [8.864, 7.868, 6.24], [9.445, 4.23, 10.154], [0.66, 4.771, 12.009], [5.533, 2.681, 6.577], [7.373, 4.471, 5.937], [2.384, 2.802, 8.792], [0.589, 9.663, 11.497], [7.418, 2.376, 11.781], [4.673, 5.207, 11.606], [10.433, 10.126, 8.468], [3.685, 10.016, 10.192], [8.616, 1.399, 9.547], [9.098, 8.01, 10.207], [3.514, 1.927, 9.577], [7.898, 7.454, 9.263], [9.747, 3.645, 5.288], [7.304, 3.575, 8.381], [9.928, 2.061, 5.668], [4.858, 6.831, 11.88], [9.536, 7.152, 12.804], [4.35, 5.27, 8.697], [6.373, 3.944, 7.087], [2.344, 7.809, 10.664], [0.784, 9.171, 7.456], [3.167, 4.187, 8.578], [1.948, 5.532, 12.69], [2.484, 4.768, 14.063], [6.188, 0.344, 5.558], [8.029, 0.079, 7.404], [1.421, 7.861, 8.141], [0.529, 4.487, 10.384], [2.064, 2.247, 7.329], [4.922, 0.519, 7.911], [5.78, 9.739, 13.468], [10.311, 8.581, 6.319], [8.949, 4.845, 6.07], [3.718, 6.763, 8.776], [1.857, 7.116, 13.019], [9.495, 9.362, 13.79], [8.494, 4.555, 8.905], [4.547, 0.676, 9.484], [1.906, 10.106, 6.772], [2.13, 1.106, 6.196], [7.518, 1.163, 10.72], [5.07, 1.144, 6.411], [5.334, 5.141, 7.428], [1.481, 0.822, 14.192], [6.65, 8.693, 12.541], [6.004, 0.852, 10.233], [7.706, 5.878, 9.304], [7.746, 10.481, 5.798], [3.649, 1.097, 5.612], [9.071, 6.394, 5.564], [5.159, 4.919, 10.09], [5.246, 4.203, 12.774], [9.815, 1.931, 7.297], [0.899, 1.515, 5.197], [0.825, 3.655, 16.176], [9.45, 4.824, 7.627], [9.256, 0.728, 8.236], [8.181, 7.773, 7.724], [7.981, 8.925, 5.358], [3.064, 5.076, 11.605], [6.822, 0.512, 13.695], [8.751, 1.072, 5.081], [9.171, 8.822, 17.137], [6.523, 7.99, 9.992], [1.177, 3.104, 9.816], [7.555, 6.632, 14.562], [7.149, 9.307, 22.96], [1.93, 7.848, 17.797], [8.899, 6.723, 21.861], [5.396, 1.471, 21.859], [3.462, 0.132, 19.219], [5.397, 6.721, 21.862], [8.208, 2.46, 14.887], [7.164, 7.222, 19.031], [8.99, 6.666, 19.79], [5.308, 2.62, 17.029], [7.101, 2.461, 18.135], [1.896, 10.602, 23.33], [6.496, 9.098, 18.731], [0.152, 5.314, 21.382], [3.386, 3.662, 16.307], [0.148, 9.31, 22.961], [1.897, 6.721, 21.866], [0.144, 10.564, 21.377], [8.817, 1.286, 19.8], [9.167, 9.464, 18.635], [3.645, 10.559, 21.375], [0.148, 4.058, 22.963], [7.148, 2.584, 21.571], [1.895, 2.908, 23.386], [5.345, 1.015, 19.788], [9.749, 3.908, 14.987], [0.289, 1.268, 17.573], [8.288, 9.901, 16.282], [8.899, 8.159, 23.388], [2.294, 1.438, 15.493], [5.397, 10.6, 23.332], [7.102, 0.501, 18.964], [0.148, 7.84, 21.571], [10.445, 1.367, 14.347], [2.173, 7.432, 15.717], [8.895, 10.6, 23.336], [1.853, 2.446, 17.492], [8.899, 1.472, 21.86], [3.648, 9.307, 22.959], [10.584, 0.291, 19.239], [1.897, 8.161, 23.389], [3.713, 9.116, 17.806], [7.188, 5.333, 18.276], [7.149, 10.557, 21.375], [3.647, 7.834, 21.574], [5.341, 6.583, 19.784], [0.635, 6.223, 17.506], [0.239, 5.81, 14.804], [7.442, 3.848, 19.483], [0.147, 2.592, 21.568], [8.633, 0.448, 14.665], [4.996, 3.822, 18.725], [7.148, 7.834, 21.572], [8.894, 5.35, 23.332], [1.987, 5.387, 16.086], [9.331, 3.918, 19.359], [1.896, 6.641, 19.727], [5.398, 2.908, 23.385], [3.644, 5.307, 21.379], [0.186, 5.357, 19.239], [1.616, 9.424, 19.067], [7.145, 5.308, 21.377], [3.646, 2.585, 21.572], [5.395, 5.349, 23.335], [3.646, 4.056, 22.962], [8.899, 2.908, 23.388], [1.895, 1.473, 21.857], [8.4, 7.418, 17.24], [5.398, 8.159, 23.386], [7.148, 4.056, 22.96], [1.897, 5.351, 23.342], [8.284, 10.417, 11.47], [2.694, 9.347, 11.785], [2.299, 1.708, 13.073], [6.748, 2.952, 13.536], [9.449, 9.0, 11.81], [3.356, 2.877, 14.35], [8.772, 4.772, 16.354], [7.302, 6.293, 11.896], [7.173, 5.813, 16.268], [5.467, 9.098, 16.838], [1.684, 9.734, 13.904], [5.968, 7.139, 17.062], [0.612, 7.857, 14.48], [5.519, 9.077, 14.903], [1.167, 5.753, 9.591], [3.73, 5.259, 19.204], [6.111, 4.341, 15.929], [1.868, 4.096, 18.773], [3.287, 6.234, 17.539], [3.641, 1.518, 17.78], [0.172, 8.692, 16.537], [1.904, 1.38, 19.706], [4.371, 9.972, 12.771], [5.963, 0.57, 17.138], [5.194, 2.271, 14.812]]}, "run_times": ["melt and quench of 2 cells with the learned potential PET-MAD, 64 runs (169 atoms): 3,575 to 5,745 s each on 4 vCPUs (AMD EPYC).", "r²SCAN relaxation, 128 runs (169 atoms): 101 to 1,097 s each on 16 vCPUs (AMD EPYC, Intel Xeon).", "HSE06 single point, 4 runs (169 atoms): 649 to 826 s each on 16 vCPUs (AMD EPYC, Intel Xeon)."]}